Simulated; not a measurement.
{"formula": "HfO2", "space_group": "P4_2/nmc", "property": "point defect", "of": {"defect": "Eu on Hf's site"}, "method": {"name": "r²SCAN supercell at one k-point, searched from several starting structures in PBEsol, corrected for its size, and set against HSE06's band edges", "program": "VASP 6.6.1, with our DFT code for the band edges and the permittivity, and pydefect 0.10.1 for the correction", "known_error": "Levels of a 4f shell weren't checked against measurement, but in r²SCAN Eu's lay 1.1 and 2.9 eV nearer the valence band, in two crystals, than an empirical model of spectra puts them; formation energies were 0.5 eV off for Schottky and Frenkel pairs, nearly all in halides, and a like calculation of neutral oxygen vacancies was 0.8 eV off."}, "notes": ["Charges from +3 to −3 were calculated, in a supercell of 60 atoms whose images lie 9.5 Å apart. There, at one k-point, VASP relaxed 25 defect structures with PBEsol, and then, with r²SCAN, the best at each charge that the defect held. A relaxation stops, often at its first step in the second functional, once it is predicted to gain under 4 meV more in the first or 8 meV in the second, and that gain is counted. One that runs out of steps may have up to 50 meV left. The size correction (after Kumagai and Oba) uses a static permittivity of 17 to 176 by axis.", "Where Eu has a partly filled d or f shell, its levels are less sure, since r²SCAN misplaces such a shell. Spin–orbit coupling is left out, though it is strong in the f shell of Eu.", "Each charge's spin was set by Hund's rule. Only the nearest neighbours are listed, so longer bonds may be left out. HSE06 often makes so wide a gap too narrow, by a few tenths of an eV or, in the widest, by over 2 eV, so levels may lie further from one edge or both than is given, and one just inside the true gap may be missed. The edges' error also passes into the formation energies of charged states, and of those with a shallow or localised carrier.", "The remaining notes are on the crystal's structure and ground state.", "The gap in r²SCAN is typically 20 to 30% too narrow, by our tests."], "caution": "Some of these results are doubtful; see the notes after them.", "structure": {"origin_choice": 2, "cell": {"a": 3.577, "c": 5.202}, "sites": [["Hf", "2a", 0.75, 0.25, 0.75], ["O", "4d", 0.25, 0.25, 0.0539]], "relaxed_in": "r²SCAN", "starting_structure": "a calculated one from the Materials Project"}, "values": {"host_band_gap_eV": 6.37, "stable_charges": [3, 0, -1, -2, -3], "further_charges_may_be_stable": true, "transition_levels": [{"charges": "+3/0", "above_valence_band_eV": null, "below_conduction_band_eV": null}, {"charges": "0/-1", "above_valence_band_eV": null, "below_conduction_band_eV": null}, {"charges": "-1/-2", "above_valence_band_eV": 4.15, "below_conduction_band_eV": 2.22}, {"charges": "-2/-3", "above_valence_band_eV": 5.76, "below_conduction_band_eV": 0.61}], "formation_energy_with_fermi_level_at_valence_band_top_eV": {"+3": 1.97, "+2": 2.67, "+1": 2.59, "0": null, "-1": 2.96, "-2": 7.11, "-3": 12.88}, "formation_energy_with_fermi_level_in_mid_gap_eV": -0.22, "growth_for_these_energies": {"favours_the_defect": "most", "chemical_potentials_from_elements_at_0_K_eV": {"Eu": -6.66, "Hf": -9.06}, "in_equilibrium_with": ["O₂ gas at 1000 K and 1 bar", "solid Eu₂Hf₂O₇ from the Materials Project"]}, "unpaired_electrons": {"+3": 2, "0": 5, "-1": 6, "-2": 7, "-3": 8}, "capture_of_a_carrier": {"charge_before": -2, "captures": "hole", "zero_phonon_line_eV": 4.15, "relaxation_energy_eV": 0.89, "mean_phonon_energy_meV": 63, "huang_rhys_factor": 14.1, "classical_barrier_to_nonradiative_capture_eV": 2.98, "emission_peak_if_radiative_eV": 3.26, "emission_width_at_300_K_eV": 0.61}}, "ground_state": {"method": "r²SCAN", "program": "our DFT code", "energy_above_hull_meV_per_atom": 48, "magnetic_order": "none"}, "notes_on_the_results": {"notes": ["Aligned by the mean electrostatic potential, HSE06's valence-band top lies 0.68 eV below r²SCAN's, and its conduction-band bottom 0.44 eV above r²SCAN's, whose gap is 5.25 eV with the supercell's settings. These values leave out spin–orbit coupling, which hardly changes the ground state's gap. Unless it is said below, a deep level stays put while those edges move, so its depth changes by that edge's shift.", "It isn't clear whether one of its orbitals shifts with a band edge from r²SCAN to HSE06, which leaves its acceptor level (between 0.30 and 0.98 eV above the valence-band top) unsettled.", "At a charge of −1, with six unpaired electrons and 98% of the atoms' spin on one Eu, it has 8 O at 2.27 to 2.45 Å, where Hf had 8 O at 2.06 to 2.39 Å. At a charge of −2, with seven unpaired electrons and 97% of the atoms' spin on one Eu, it has 8 O at 2.36 to 2.50 Å, where Hf had 8 O at 2.06 to 2.39 Å. At a charge of 0, with five unpaired electrons and 85% of the atoms' spin on one Eu, it has 8 O at 2.24 to 2.45 Å, where Hf had 8 O at 2.06 to 2.39 Å. At a charge of −3, with eight unpaired electrons and 89% of the atoms' spin on one Eu, it has 8 O at 2.36 to 2.53 Å, where Hf had 8 O at 2.06 to 2.39 Å. At a charge of +3, with two unpaired electrons and 69% of the atoms' spin on one Eu, it has 8 O at 2.12 to 2.43 Å, where Hf had 8 O at 2.06 to 2.39 Å, and lies 0.3 Å off the site.", "At a charge of −2 the defect can capture a hole from the valence-band top, which frees 4.15 eV. The atoms then move, by 3.1 amu^½ Å in mass-weighted distance, and give 0.89 eV to phonons, so the emission peaks at 3.26 eV. Of that relaxation, 0.44 eV is the correction for the cell's size, mostly for the ions' polarisation beyond it. The motion and its forces are only those within the cell. By the forces that set off that motion, the phonons' mean energy is 63 meV, and so the Huang–Rhys factor is 14. That makes the band 0.56 eV wide at half its height in the cold, and 0.61 eV at 300 K. The two states' parabolas cross 3.0 eV up, which is the classical barrier to capture without light. Any error in HSE06's gap passes into these energies. Stiff modes rule the phonons' mean energy, so the Huang–Rhys factor is a lower bound. The hole is taken from its band's edge, though by this method it first traps itself in this crystal, by 0.58 eV, which would lower the zero-phonon line by as much. This isn't the light of a transition within Eu's own d or f shells, which wasn't calculated. In our tests in GaN, this method's emission peaks were 0.15 to 0.9 eV too low.", "These numbers aren't settled, and are only for information. With the Fermi level at the valence-band top, the formation energy came out at 1.99 eV at a charge of 0. Counted from the valence-band top, the runs put the level (+3/0) at 0.01 eV and the level (0/−1) at 0.98 eV.", "O₂ is taken as no richer than at 1000 K and 1 bar, and all else is at 0 K. With the Fermi level less than 3.41 eV below the conduction-band bottom its energy is below zero, so it would form until it had pushed the Fermi level back.", "The remaining notes are on the crystal's structure and ground state.", "The crystal lies 48 meV per atom above another structure of this formula, a measured one (COD 1528988) in space group P2_1/c."]}, "run_times": {"this_property": ["Our DFT code, r²SCAN single point (6 atoms, 150 k-points): 2 s on 4 vCPUs (AMD EPYC).", "Our DFT code, HSE06 single point with band energies (6 atoms, 72 k-points, bands at 3 k-points): 36 s on 16 vCPUs (Intel Xeon).", "Our DFT code, r²SCAN single point with band energies (6 atoms, 256 k-points, bands at 4 k-points): 5 s on 4 vCPUs (Intel Xeon).", "Our DFT code, r²SCAN DFPT Γ-point phonons, permittivity and Born charges with their ground state (6 atoms, 150 k-points, 600-point k-mesh for the field's response in a reduced basis): 3.4 min on 4 vCPUs (Intel Xeon).", "pydefect, finite-size charge corrections, 30 runs: 2 to 3 s each on 4 vCPUs (AMD EPYC), summing to 75 s.", "Its runs, timed or not, include those on the perfect crystal, and any on an element, but not those behind its hull of competing phases."]}}